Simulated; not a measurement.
{"formula": "Rb4Sr2TiAs4", "space_group": "Cc", "property": "relaxed structure and formation energy", "method": {"name": "r²SCAN+rVV10", "program": "dft"}, "notes": ["A learned potential took the relaxation's first steps, and DFT finished it. No distortion of lower symmetry was looked for, except any that an order of spins or orbitals brings, so the crystal may be unstable against one.", "The hull is built from a list of measured and predicted phases of these elements, in the same method. Most of those were relaxed by a learned potential and then loosely by DFT, which in a few left the potential's cell as it was.", "In our tests the cohesive energies of 22 transition metals missed by 0.4 eV per atom on average, and a compound carries its elements' errors in proportion.", "A label such as Rb1 counts that element's sites, in the structure's order.", "Our list of phases has no other structure of this formula, so none was compared.", "The gap in r²SCAN+rVV10 is typically 20 to 30% too narrow, by our tests."], "values": {"formation_energy_eV_per_atom": -0.928, "energy_above_hull_meV_per_atom": 0, "cohesive_energy_eV_per_atom": 3.14, "band_gap_eV": 1.25, "gap_is_direct": true, "least_direct_gap_eV": 1.25, "density_g_per_cm3": 3.88, "volume_Å3_per_atom": 33.63, "magnetic_order": "none", "dimensions_of_bonding": 3, "is_polar": true, "nearest_neighbours_Å": {"Ti–As": 2.46, "Sr–As": 3.13, "Rb–As": 3.34}, "neighbours": {"Rb1 and Rb3": "4 As at 3.34 to 3.57 Å [RbAs₄, with angles of 70 to 151°]", "Rb2": "6 As at 3.42 to 3.80 Å, 4 Rb at 3.66 to 3.77 Å and 1 Ti at 3.71 Å", "Rb4": "4 As at 3.41 to 3.66 Å and 2 Rb at 3.66 and 3.77 Å [RbAs₄, with angles of 72 to 144°]", "Sr1": "5 As at 3.14 to 3.53 Å [distorted SrAs₅ square pyramid]", "Sr2": "6 As at 3.13 to 3.60 Å and 1 Ti at 3.51 Å [SrAs₆ octahedron, uneven bonds, angles 69 to 105°]", "Ti": "4 As (1 at 2.46, 2 at 2.49 and 1 at 2.52 Å) [TiAs₄ tetrahedron, angles 106 to 114°]", "As1 and As4": "1 Ti at 2.49 Å, 3 Sr at 3.13 to 3.53 Å and 4 Rb at 3.35 to 3.80 Å", "As2": "1 Ti at 2.52 Å, 3 Sr (1 at 3.25, 1 at 3.30 and 1 at 3.60 Å) and 5 Rb at 3.47 to 3.77 Å", "As3": "1 Ti at 2.46 Å, 2 Sr at 3.26 and 3.35 Å and 5 Rb at 3.34 to 3.68 Å"}, "shortest_distances_of_other_pairs_Å": {"Rb–Sr": 3.87, "Sr–Sr": 3.98}, "lowest_mixture_of_other_formulas": [{"formula": "RbSrAs", "space_group": "Pnma", "share_of_atoms": 0.545, "formation_energy_eV_per_atom": -0.999, "structure_is_from": "OQMD"}, {"formula": "Rb2TiAs2", "space_group": "Ibam", "share_of_atoms": 0.455, "formation_energy_eV_per_atom": -0.804, "structure_is_from": "OQMD"}], "energy_above_that_mixture_meV_per_atom": -18}, "structure": {"cell": {"a": 10.585, "b": 18.076, "c": 7.766, "beta": 95.14}, "sites": [["Rb", "4a", 0, 0.068, 0], ["Rb", "4a", 0.0264, 0.2651, 0.8556], ["Rb", "4a", 0.1062, 0.4262, 0.5974], ["Rb", "4a", 0.3119, 0.3549, 0.0599], ["Sr", "4a", 0.1139, 0.2298, 0.3468], ["Sr", "4a", 0.314, 0.0248, 0.3667], ["Ti", "4a", 0.3146, 0.1631, 0.7524], ["As", "4a", 0.1274, 0.0971, 0.6079], ["As", "4a", 0.2957, 0.1528, 0.0725], ["As", "4a", 0.3223, 0.2914, 0.6475], ["As", "4a", 0.5083, 0.098, 0.6746]], "relaxed_in": "r²SCAN+rVV10", "before_relaxation": {"source": "a guess, made by putting other elements into another crystal's structure, and relaxing or resizing it with learned potentials", "space_group": "Cc", "cell": {"a": 10.687, "b": 18.189, "c": 7.811, "beta": 94.7}, "sites": [["Rb", "4a", 0, 0.0689, 0], ["Rb", "4a", 0.0181, 0.2659, 0.8519], ["Rb", "4a", 0.1024, 0.4281, 0.5843], ["Rb", "4a", 0.3047, 0.3564, 0.0513], ["Sr", "4a", 0.1086, 0.2296, 0.3471], ["Sr", "4a", 0.308, 0.0264, 0.3653], ["Ti", "4a", 0.3081, 0.1633, 0.7503], ["As", "4a", 0.1221, 0.0981, 0.6052], ["As", "4a", 0.2904, 0.1533, 0.071], ["As", "4a", 0.3156, 0.2912, 0.6433], ["As", "4a", 0.4998, 0.0984, 0.6684]]}}, "notes_on_the_results": {"notes": ["Through its 5 As, Sr1 shares edges with 1 Sr and 2 Ti, and corners with 6 Sr (Sr–As–Sr 126 to 148°) and 1 Ti. Through its 6 As, Sr2 shares faces with 2 Sr and 1 Ti, edges with 1 Sr and 1 Ti, and corners with 4 Sr (Sr–As–Sr 126 to 148°) and 1 Ti. Through its 4 As, Ti shares a face with 1 Sr, edges with 3 Sr, and corners with 2 Sr. That count leaves out Rb.", "The formation energy is relative to bcc Rb, fcc Sr (ferromagnetic in r²SCAN+rVV10, unlike the real metal; the moments lower that metal by about 8 meV per Sr atom), ω-Ti (lower in r²SCAN+rVV10 than its usual form) and grey As.", "The relaxed crystal is itself among the listed phases, one built by analogy with a form of Na₄Sr₂TiAs₄.", "No moments survive from a start with parallel spins.", "The band gap is direct, at Γ."], "on_the_method": {"known_error": "On compounds with a large volume per atom in our tests, it missed measured formation enthalpies by 0.06 eV per atom and volumes by 1.7% on average. Its competing phases and elements may have used any of our builds. Put on one zero, their energies agreed within 0.13 meV per atom in nine of ten, but about one magnetic run in fifty ended in another state."}}, "run_times": {"relaxation_and_ground_state": ["The learned potential PET-MAD, first guess at the structure, which DFT may not use (22 atoms): 16 s on 4 vCPUs (AMD EPYC).", "r²SCAN+rVV10 single point, 2 runs (22 atoms): 23 s (12 k-points, spin-polarised) and 27 s (48 k-points) on 16 vCPUs (Intel Xeon).", "r²SCAN+rVV10 relaxation (22 atoms, 12 k-points, 5 steps): 22 s on 16 vCPUs (Intel Xeon).", "r²SCAN+rVV10 single point with band energies, 2 runs (22 atoms, 12 k-points): 8 s (bands at 5 k-points) and 35 s (bands at 46 k-points) on 16 vCPUs.", "Together these used 32 vCPU-minutes."]}}